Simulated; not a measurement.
{"property": "hyperfine couplings of a paramagnetic defect, as ESR and ENDOR would see them", "host": "α-Al₂O₃", "formula": "Al2O3", "defect": "Hf on a site of Al next to Zn on a site of Al", "symbol": "Hf_Al–Zn_Al", "charge": -1, "spin_S": "1/2", "method": "Every coupling is calculated by DFT, and not measured, in the plane-wave PAW program VASP 6.6.1 (a patched build), with the tensors as in Szász, Hornos, Marsman and Gali (Phys. Rev. B 88, 075202). Each is under its method's name: the screened hybrid HSE06; DD-PBE0, an unscreened hybrid with a share of 1/ε∞ = 0.322 of exact exchange (with ε∞ from r²SCAN in our DFT code); the meta-GGA r²SCAN; or the GGA PBEsol. With less exact exchange a trapped carrier tends to spread further. The cell has 190 sites, on r²SCAN's lattice from our DFT code, with the Γ point alone, a cutoff of 400 eV and the PAW files Al_GW, Hf_sv, O and Zn_GW. The starting structure and the spin came from an earlier search over sites, shapes and spins, in r²SCAN and HSE06 in our DFT code. HSE06 relaxed it at that spin, aiming at forces under 0.05 eV/Å. Each method was then made self-consistent at that one structure and spin, from HSE06's orbitals. The contact term includes VASP's perturbative term for the core's polarisation at O, which VASP finds with a GGA's potential in every method. It leaves out the frozen core's polarisation at Al, Hf and Zn. No quadrupole coupling is given for Hf, as the field gradient there depends too much on the PAW file or on spin–orbit coupling. The calculation is scalar-relativistic, with no spin–orbit coupling, and so has no g shift and no orbital term. It has no vibrations either. Nuclear spins, moments and abundances are from EasySpin's table, after Stone (IAEA INDC(NDS)-0658 and 0650). For Zn the quadrupole moment is from Stone's later table (INDC(NDS)-0833).", "lab_check": "Couplings of a host's own d metal, or of a guest like it, with spin in its d shell are hardly checked, and may be as poor as those of other transition metals. For transition-metal guests' own nuclei, the method missed its check against 28 measured couplings: HSE06's median error in a coupling's size was 39%, with 8 within 30%. DD-PBE0's was 39%, r²SCAN's 51% and PBEsol's 48%. Even the 16 d³ and d⁵ ions of V to Fe, which have little orbital moment, were all too small in size in HSE06, by 30 to 57%. The 5 d⁷ and d⁸ ions of Co, Ni and Cu, whose orbital term is left out, were all too large, by 15 to 216%. For nuclei other than transition-metal guests' own, the method passed its check against 73 measured couplings of 45 centres: HSE06's median error in a coupling's size was 7%, with 65 within 30%. DD-PBE0's was 7%, r²SCAN's 10% and PBEsol's 19%. HSE06's median error in 16 measured quadrupole couplings' sizes was 8%, and 58 of 71 centres had the point group of their source's model. Signs weren't checked, and many of the measured values were read from abstracts or from others' tables. Another 8 measured centres have no finished calculation.", "known_error": "In tests in HSE06 on a few centres, the largest coupling of the atom with the most spin changed by up to 7% in a cell twice as large (5 centres, in SiC, AlN, Si₃N₄ and HfO₂), by up to 3% with a higher cutoff and finer grids (9 centres), and by under 1% when relaxed further (10). In the first two of those tests, weaker couplings changed by up to 11% and 6%. All of those were at the Γ point. For five more centres in smaller cells of InGaZnO₄, In₂O₃ and ZnO, three of them at a mean-value point, the higher cutoff and finer grids changed none by over 4%. In narrower gaps the spin reaches further, and the errors are larger: for Se⁺ in Si, in PBEsol, 512 sites on a mesh changed the nearest Si's coupling by about 20%, and a weaker one by over a factor of two. Each PAW file was tested on a few small radicals or free ions, against all-electron X2C in PySCF in the same functional, with the coupling's operator by our own code. Each isotope below has VASP's error in a for the worst test with s-like spin, and for the worst with pure p or d spin, whose a comes from polarisation alone, where there was such a test. Those errors are percentages of the all-electron HSE06 value, and a positive one lies on the side away from zero. With p or d spin, much of r²SCAN's and PBEsol's difference from HSE06 in a is this error in the core's treatment, so b and the atoms' spins compare the functionals more fairly. The field gradients weren't tested in that way. Quadrupole couplings of B, Zn, Ga, Ge and In may be somewhat off. Searching 61 defects again, with three times the random moves, found a lower state at 7 of their 183 stable charges (4%).", "definitions": "Couplings are for H = S·A·I, with the state's whole spin S, and include the sign of the isotope's magnetic moment. The isotropic part a is the contact term. The axial part b is half of the dipolar principal value of largest size, so an axial tensor has a + 2b along its axis and a − b across it. At g = 2, 28.0 MHz splits a line by 1 mT. Vzz is the electric field gradient's principal value of largest size, and η is |Vxx − Vyy|/|Vzz|. In the methods other than HSE06, b and Vzz are from the principal values whose axes lie nearest to HSE06's. An atom's spin is the net spin, in electrons, of all the space that is nearer to it than to any other atom, so a vacancy's is shared among its neighbours. The parts by angular momentum are those within its PAW sphere, which misses much of a diffuse orbital and can take in some of a neighbour's. Places are in Å from the defect's middle. They and the axes are in the Cartesian frame of the primitive cell below. A small v is a vacancy.", "notes": ["Spin lies in the d shell of Hf. Except in high-spin d⁵ and octahedral d³, the missing orbital term can change its couplings by up to a factor of three, or even their sign.", "The quadrupole coupling of Al may be somewhat too small, through its PAW file."], "structure_in_HSE06": {"in_words": "One Hf lies on a 6-fold site of Al, with 6 O at 1.96 to 2.20 Å. One Zn lies on a 6-fold site of Al, with 6 O at 1.91 to 2.25 Å. Those two atoms are 2.82 Å apart.", "atoms_as_element_x_y_z_spin": ["Hf -0.02 -1.35 0.40 0.65", "Zn 0.02 1.35 -0.40 0.01", "O 1.04 2.82 -1.07 0.00", "O -1.79 1.43 -1.06 0.00", "O 0.84 -0.24 -1.19 0.04", "O -0.86 0.17 1.30 0.01", "O 1.90 -1.56 1.17 0.07", "O -1.04 -3.00 1.18 0.07", "O -1.53 -1.49 -1.12 0.04", "O 1.52 1.31 1.20 0.01", "O 0.79 -2.76 -1.08 0.00", "O -0.76 2.66 1.22 0.00"]}, "spin_on_all_atoms_by_element": {"HSE06": {"Al": 0.04, "Hf": 0.65, "O": 0.3, "Zn": 0.01}, "DD-PBE0": {"Al": 0.04, "Hf": 0.66, "O": 0.29, "Zn": 0.01}, "r²SCAN": {"Al": 0.04, "Hf": 0.65, "O": 0.3, "Zn": 0.01}, "PBEsol": {"Al": 0.09, "Hf": 0.55, "O": 0.35, "Zn": 0.01}}, "isotopes": {"¹⁷⁷Hf": {"I": "7/2", "γ/2π_MHz/T": 1.728, "Q_barn": 3.37, "natural_abundance_percent": 18.6, "tests_on_radicals": {"with pure d spin": "none", "with s-like spin": {"all_electron_a_in_HSE06_MHz": 511, "VASP's_error_percent": {"HSE06": 10, "r²SCAN": 10, "PBEsol": 12}}, "VASP's_error_in_b_in_HSE06_percent": -7}}, "⁶⁷Zn": {"I": "5/2", "γ/2π_MHz/T": 2.669, "Q_barn": 0.122, "natural_abundance_percent": 4.1, "tests_on_radicals": {"with s-like spin": {"all_electron_a_in_HSE06_MHz": 577, "VASP's_error_percent": {"HSE06": -2, "r²SCAN": -1, "PBEsol": 0}}, "VASP's_error_in_b_in_HSE06_percent": 3}}, "²⁷Al": {"I": "5/2", "γ/2π_MHz/T": 11.103, "Q_barn": 0.1466, "natural_abundance_percent": 100.0, "tests_on_radicals": {"with s-like spin": {"all_electron_a_in_HSE06_MHz": 640, "VASP's_error_percent": {"HSE06": -1, "r²SCAN": -5, "PBEsol": 0}}, "with pure p spin": {"all_electron_a_in_HSE06_MHz": -118, "VASP's_error_percent": {"HSE06": 4, "r²SCAN": 11, "PBEsol": -4}}, "VASP's_error_in_b_in_HSE06_percent": 0}}, "¹⁷O": {"I": "5/2", "γ/2π_MHz/T": -5.774, "Q_barn": -0.0256, "natural_abundance_percent": 0.038, "tests_on_radicals": {"with s-like spin": {"all_electron_a_in_HSE06_MHz": -275, "VASP's_error_percent": {"HSE06": 3, "r²SCAN": 15, "PBEsol": 6}}, "with pure p spin": {"all_electron_a_in_HSE06_MHz": -58.8, "VASP's_error_percent": {"HSE06": 5, "r²SCAN": 69, "PBEsol": 19}}, "VASP's_error_in_b_in_HSE06_percent": 2}}}, "about_the_shells": "No symmetry was imposed on the runs. The approximate point group has those of the crystal's operations that keep the nearby atoms within 0.07 Å (0.2 Å in a flexible network, if its bonds match), and the main spins and their couplings within 15%, in HSE06 or on a mesh if one was run. Spins and tensors are averaged over it, since the supercell and its k-point often have less symmetry than the defect. Where they split like nuclei by more than that, the group found is too low. A shell is the nuclei of one element that lie about as far from the defect's middle and whose principal values match within about 5% of the largest, by symmetry or by chance. Its values are their mean, and its place, neighbours and axis are those of one of them. Only the defect's own atoms, those with the most spin and the most strongly coupled are given, and none that lies nearly as close to the defect's image in the next cell. The values are for one frozen structure, whose spin can be gathered on fewer atoms than ESR finds. A real centre that hops or tunnels between like distortions shows their average, and one on another of the host's sites may differ.", "approximate_point_group": "C1", "shells": [{"nucleus": "¹⁷⁷Hf", "count": 1, "role": "the defect's own and the one with the most spin in HSE06", "place_Å": "-0.02 -1.35 0.40", "neighbours": "6 O at 1.96 to 2.20 Å", "spin_on_each_atom": {"HSE06": 0.653, "DD-PBE0": 0.661, "r²SCAN": 0.645, "PBEsol": 0.548}, "spin_in_its_sphere_in_HSE06": {"s": 0.003, "p": 0.005, "d": 0.629}, "isotropic_a_MHz": {"HSE06": -89.7, "DD-PBE0": -103, "r²SCAN": -77.6}, "axial_b_MHz": {"HSE06": -19.8, "DD-PBE0": -19.9, "r²SCAN": -16.7, "PBEsol": -18.1}, "principal_values_in_HSE06_MHz": [-129, -73.1, -66.7], "axis_of_b_in_HSE06": "-0.37 0.64 0.67"}, {"nucleus": "⁶⁷Zn", "count": 1, "role": "the defect's own", "place_Å": "0.02 1.35 -0.40", "from_the_nearest_atom_with_the_most_spin_Å": 2.82, "neighbours": "6 O at 1.91 to 2.25 Å", "spin_on_each_atom": {"HSE06": 0.008, "DD-PBE0": 0.007, "r²SCAN": 0.008, "PBEsol": 0.013}, "spin_in_its_sphere_in_HSE06": {"s": 0.001, "p": 0.001, "d": 0.001}, "isotropic_a_MHz": {"HSE06": 2.48, "DD-PBE0": 1.52, "r²SCAN": 5.14, "PBEsol": 23.9}, "axial_b_MHz": {"HSE06": 0.43, "DD-PBE0": 0.41, "r²SCAN": 0.43, "PBEsol": 0.47}, "principal_values_in_HSE06_MHz": [3.34, 2.17, 1.93], "axis_of_b_in_HSE06": "0.37 0.91 -0.21", "quadrupole_coupling_eQVzz/h_MHz": {"HSE06": 14.5, "DD-PBE0": 14.5, "r²SCAN": 14.4, "PBEsol": 14.2}, "η_in_HSE06": 0.51}, {"nucleus": "²⁷Al", "count": 1, "place_Å": "2.46 -0.06 -1.91", "from_the_nearest_atom_with_the_most_spin_Å": 3.63, "neighbours": "6 O at 1.78 to 2.01 Å", "spin_on_each_atom": {"HSE06": 0.006, "DD-PBE0": 0.005, "r²SCAN": 0.006, "PBEsol": 0.009}, "spin_in_its_sphere_in_HSE06": {"s": 0.003, "p": 0.002, "d": 0.001}, "isotropic_a_MHz": {"HSE06": 33.4, "DD-PBE0": 30.3, "r²SCAN": 38.7, "PBEsol": 61.6}, "axial_b_MHz": {"HSE06": 1.33, "DD-PBE0": 1.31, "r²SCAN": 1.37, "PBEsol": 1.28}, "principal_values_in_HSE06_MHz": [36.1, 32.1, 32.1], "axis_of_b_in_HSE06": "0.81 0.15 -0.57", "quadrupole_coupling_eQVzz/h_MHz": {"HSE06": -6.77, "DD-PBE0": -6.83, "r²SCAN": -6.55, "PBEsol": -6.36}, "η_in_HSE06": 0.36}, {"nucleus": "²⁷Al", "count": 1, "place_Å": "2.43 -2.81 2.46", "from_the_nearest_atom_with_the_most_spin_Å": 3.52, "neighbours": "6 O at 1.85 to 2.00 Å", "spin_on_each_atom": {"HSE06": 0.005, "DD-PBE0": 0.005, "r²SCAN": 0.005, "PBEsol": 0.004}, "spin_in_its_sphere_in_HSE06": {"s": 0.003, "p": 0.002, "d": 0.001}, "isotropic_a_MHz": {"HSE06": 25.1, "DD-PBE0": 24.6, "r²SCAN": 23.1, "PBEsol": 11.0}, "axial_b_MHz": {"HSE06": 1.37, "DD-PBE0": 1.36, "r²SCAN": 1.36, "PBEsol": 1.32}, "principal_values_in_HSE06_MHz": [27.9, 23.9, 23.6], "axis_of_b_in_HSE06": "0.39 -0.60 0.70", "quadrupole_coupling_eQVzz/h_MHz": {"HSE06": -5.27, "DD-PBE0": -5.32, "r²SCAN": -5.06, "PBEsol": -4.93}, "η_in_HSE06": 0.4}, {"nucleus": "¹⁷O", "count": 1, "place_Å": "0.84 -0.24 -1.19", "from_the_nearest_atom_with_the_most_spin_Å": 2.13, "neighbours": "2 Al at 1.78 to 1.88 Å, 1 Zn at 1.96 Å and 1 Hf at 2.13 Å", "spin_on_each_atom": {"HSE06": 0.044, "DD-PBE0": 0.043, "r²SCAN": 0.045, "PBEsol": 0.045}, "spin_in_its_sphere_in_HSE06": {"s": 0.001, "p": 0.009}, "isotropic_a_MHz": {"HSE06": -11.3, "r²SCAN": -19.3, "PBEsol": -28.9}, "core's_part_of_a_in_HSE06_MHz": 1.57, "axial_b_MHz": {"HSE06": -3.8, "DD-PBE0": -3.78, "r²SCAN": -3.81, "PBEsol": -3.77}, "principal_values_in_HSE06_MHz": [-18.9, -7.6, -7.37], "axis_of_b_in_HSE06": "0.99 -0.01 0.14", "quadrupole_coupling_eQVzz/h_MHz": {"HSE06": 2.47, "DD-PBE0": 2.47, "r²SCAN": 2.34, "PBEsol": 2.33}, "η_in_HSE06": 0.52}, {"nucleus": "²⁷Al", "count": 1, "place_Å": "0.02 -4.21 1.99", "from_the_nearest_atom_with_the_most_spin_Å": 3.27, "neighbours": "6 O at 1.81 to 2.00 Å", "spin_on_each_atom": {"HSE06": 0.007, "DD-PBE0": 0.006, "r²SCAN": 0.006, "PBEsol": 0.007}, "spin_in_its_sphere_in_HSE06": {"s": 0.001, "p": 0.001, "d": 0.002}, "isotropic_a_MHz": {"HSE06": 13.6, "DD-PBE0": 13.6, "r²SCAN": 11.6, "PBEsol": 3.31}, "axial_b_MHz": {"HSE06": 0.69, "DD-PBE0": 0.7, "r²SCAN": 0.69, "PBEsol": 0.58}, "principal_values_in_HSE06_MHz": [15.0, 13.5, 12.2], "quadrupole_coupling_eQVzz/h_MHz": {"HSE06": -3.85, "DD-PBE0": -3.89, "r²SCAN": -3.68, "PBEsol": -3.52}, "η_in_HSE06": 0.76}, {"nucleus": "¹⁷O", "count": 1, "place_Å": "-1.04 -3.00 1.18", "from_the_nearest_atom_with_the_most_spin_Å": 2.08, "neighbours": "3 Al at 1.81 to 1.94 Å and 1 Hf at 2.08 Å", "spin_on_each_atom": {"HSE06": 0.072, "DD-PBE0": 0.071, "r²SCAN": 0.073, "PBEsol": 0.067}, "spin_in_its_sphere_in_HSE06": {"p": 0.013}, "isotropic_a_MHz": {"HSE06": 3.1, "DD-PBE0": 2.7, "r²SCAN": -2.98, "PBEsol": 2.93}, "core's_part_of_a_in_HSE06_MHz": 2.88, "axial_b_MHz": {"HSE06": -6.12, "DD-PBE0": -6.12, "r²SCAN": -6.09, "PBEsol": -5.48}, "principal_values_in_HSE06_MHz": [9.81, -9.15, 8.64], "axis_of_b_in_HSE06": "0.69 -0.27 0.68", "quadrupole_coupling_eQVzz/h_MHz": {"HSE06": 2.13, "DD-PBE0": 2.13, "r²SCAN": 2.12, "PBEsol": 2.07}, "η_in_HSE06": 0.34}, {"nucleus": "¹⁷O", "count": 1, "place_Å": "1.90 -1.56 1.17", "from_the_nearest_atom_with_the_most_spin_Å": 2.08, "neighbours": "3 Al at 1.82 to 1.94 Å and 1 Hf at 2.08 Å", "spin_on_each_atom": {"HSE06": 0.069, "DD-PBE0": 0.069, "r²SCAN": 0.07, "PBEsol": 0.064}, "spin_in_its_sphere_in_HSE06": {"p": 0.012}, "isotropic_a_MHz": {"HSE06": 2.84, "DD-PBE0": 2.54, "r²SCAN": -3.09, "PBEsol": 2.09}, "core's_part_of_a_in_HSE06_MHz": 2.6, "axial_b_MHz": {"HSE06": -5.48, "DD-PBE0": -5.49, "r²SCAN": -5.45, "PBEsol": -4.87}, "principal_values_in_HSE06_MHz": [8.83, -8.11, 7.81], "axis_of_b_in_HSE06": "0.29 0.76 -0.59", "quadrupole_coupling_eQVzz/h_MHz": {"HSE06": -2.63, "DD-PBE0": -2.64, "r²SCAN": -2.58, "PBEsol": -2.46}, "η_in_HSE06": 0.89}], "agreement_between_methods": {"about": "Each is against HSE06. The overlap is 1 − Σ|s − s′|/Σ(|s| + |s′|) over all atoms, and is 1 where their spins are the same. The counts and the mean are over the shells above that have a principal value of 5 MHz or more in HSE06, and the mean is of the changes' sizes, in the principal value whose axis lies nearest to that of HSE06's largest.", "DD-PBE0": {"overlap_of_the_atoms'_spins": 0.99, "shells_with_the_same_sign_of_a": "7 of 7", "same_strongest_shell": true, "mean_change_in_the_largest_principal_value_percent": 5}, "r²SCAN": {"overlap_of_the_atoms'_spins": 0.99, "shells_with_the_same_sign_of_a": "5 of 7", "same_strongest_shell": true, "mean_change_in_the_largest_principal_value_percent": 33}, "PBEsol": {"overlap_of_the_atoms'_spins": 0.88, "shells_with_the_same_sign_of_a": "7 of 7", "same_strongest_shell": false, "mean_change_in_the_largest_principal_value_percent": 55}}, "host_crystal": {"space_group": "R-3c", "primitive_cell_Å": ["-4.7596 0.0000 0.0000", "2.3798 -4.1219 0.0000", "-2.3798 1.3740 4.3321"], "supercell_matrix": [[-2, -3, -1], [0, 2, -1], [3, 0, -1]], "nearest_image_Å": 12.7}, "run_times": ["a rough start in PBEsol or PBEsol+U, an HSE06 relaxation, and the couplings in HSE06 and then in the three other methods, in VASP (190 atoms): 6,455 s on 16 vCPUs (AMD EPYC)."]}